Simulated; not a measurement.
{"formula": "Hf2Co2Ni", "space_group": "Immm", "property": "plasma frequency and Fermi velocity", "method": {"name": "r²SCAN", "program": "The DFT code and BoltzTraP2 26.3.1", "known_error": "In our tests on 28 metals, its plasma frequencies missed the measured ones by 13% in the median and were mostly too high, most of all in the magnets Fe and FeSn, at 1.7 and 2.6 times the measured."}, "notes": ["BoltzTraP2 interpolated the bands from 1596 irreducible k-points. The sums over the Fermi surface are at 300 K, without spin–orbit coupling. The plasma frequency is Drude's, unscreened. All electrons are taken to have one mean free path λ, which isn't calculated. Correlations that make electrons heavier are left out.", "These are the figures of the magnetic order that is given, and can change much with that order.", "The remaining notes are on the crystal's structure and ground state.", "r²SCAN puts the magnetic metals Cr, Fe and Co too low in energy beside many of their compounds, so one that has been made can seem unstable, most of all where that element is among its competing phases.", "r²SCAN can give a metal moments that are too large, or that the real one lacks, and can choose the wrong order."], "values": {"plasma_frequency_eV": 2.75, "rms_fermi_velocity_1e5_m_per_s": 2.38, "resistivity_times_mean_free_path_1e-16_ohm_m2": 17.0, "lowest_plasma_frequency_eV": 2.47, "highest_plasma_frequency_eV": 2.97, "resistivity_times_mean_free_path_along_best_axis_1e-16_ohm_m2": 15.0, "resistivity_times_mean_free_path_along_worst_axis_1e-16_ohm_m2": 19.7}, "structure": {"cell": {"a": 4.001, "b": 5.006, "c": 7.34}, "sites": [["Hf", "4i", 0, 0, 0.2898], ["Co", "4g", 0, 0.2794, 0], ["Ni", "2b", 0, 0.5, 0.5]], "relaxed_in": "r²SCAN", "starting_structure": "a calculated one from the Alexandria database"}, "ground_state": {"method": "r²SCAN", "program": "dft", "energy_above_hull_meV_per_atom": 158, "magnetic_order": "antiferromagnetic"}, "notes_on_the_results": {"notes": ["The plasma frequency is 2.97 eV along a, 2.79 along c and 2.47 along b, with a root mean square of 2.75. On their own k-mesh, these sums have 0.75 states per eV and atom at the Fermi level.", "The resistivity times λ is 15.0 × 10⁻¹⁶ Ω m² along a, 17.0 along c and 19.7 along b, with a harmonic mean of 17.0."]}, "run_times": {"this_property": ["r²SCAN single point with band energies, 11 runs (10 atoms, 640 k-points, spin-polarised): from 22 s (bands at 100 k-points) to 52 s (bands at 320 k-points) on 16 vCPUs (AMD EPYC), summing to 6.8 min.", "BoltzTraP2, band interpolation and Boltzmann transport, 4 runs (10 atoms, 20 bands): from 5 s (100 irreducible k-points) to 22 s (1,596 irreducible k-points) on 4 vCPUs (AMD EPYC), summing to 41 s.", "Together these used 1.9 vCPU-hours."]}}